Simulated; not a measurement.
{"formula": "LaZrAs", "space_group": "I4/mmm", "property": "a calculation that gave no result", "of": {"calculation": "magnetocrystalline anisotropy", "settings": {"functional": "r2SCAN", "self-consistent": false}}, "method": {"name": "magnetocrystalline anisotropy, for the crystal as relaxed in r²SCAN", "program": "dft"}, "notes": ["The remaining notes are on the crystal's structure and ground state.", "r²SCAN can give a metal moments that are too large, or that the real one lacks, and can choose the wrong order."], "caution": "The crystal's structure or ground state is in some doubt; see the notes after the results.", "structure": {"cell": {"a": 4.192, "c": 17.039}, "sites": [["La", "4e", 0, 0, 0.1771], ["Zr", "4c", 0, 0.5, 0], ["As", "4e", 0, 0, 0.3817]], "relaxed_in": "r²SCAN", "starting_structure": "a calculated one from the Alexandria database"}, "ground_state": {"method": "r²SCAN", "program": "dft", "energy_above_hull_meV_per_atom": 93, "magnetic_order": "antiferromagnetic", "kind_of_order_is_decided_in_this_method": false}, "notes_on_the_results": {"notes": ["The anisotropy is not settled, since the spins' response to spin–orbit coupling could not be solved.", "The remaining notes are on the crystal's structure and ground state.", "The magnetic order is undecided, since the lowest states are too close to rank with confidence."]}, "run_times": {"this_calculation": ["r²SCAN single point with force-theorem magnetic anisotropy, stopped by an error (12 atoms, 243 k-points, spin-polarised): 65 s on 16 vCPUs (Intel Xeon)."]}}